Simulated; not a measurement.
{"formula": "Sr2SmNbO6", "space_group": "P2_1/c", "property": "Bader charges", "method": {"name": "r²SCAN, with Bader's analysis of the density", "program": "our DFT code", "known_error": "In our tests on ten compounds of lanthanides with 4f in the core, our DFT code's charge on the lanthanide was 0.03 to 0.08 e higher than VASP's, and no other element's differed by more."}, "notes": ["A Bader charge is not an oxidation state: in a salt it's usually smaller, and in an alloy it also counts how the atoms share the space.", "Our own script averages the atoms' charges, and gives any maximum of the density on a bond between two like atoms of a non-metal or metalloid to those atoms.", "The remaining notes are on the crystal's structure and ground state.", "Sm is calculated as trivalent, with its 4f electrons held in the core, so their moment and levels are left out. Its PAW file is pslibrary's, regenerated with an added f projector that was set by agreement with VASP.", "Sm's empty 4f level may really lie below the conduction band, and narrow the gap.", "The gap in r²SCAN is usually too narrow, unless a real 4f level lies inside it."], "caution": "The crystal's structure or ground state is in some doubt; see the notes after the results.", "structure": {"cell": {"a": 5.845, "b": 5.969, "c": 10.15, "beta": 124.89}, "sites": [["Sr", "4e", 0.2599, 0.0428, 0.7491], ["Sm", "2a", 0, 0, 0], ["Nb", "2d", 0.5, 0, 0.5], ["O", "4e", 0.1789, 0.0313, 0.2695], ["O", "4e", 0.2712, 0.6898, 0.0454], ["O", "4e", 0.3653, 0.2258, 0.0515]], "relaxed_in": "r²SCAN", "starting_structure": "a calculated one from the Materials Project"}, "values": {"mean_charges_e": {"Sr": 1.62, "Sm": 2.16, "Nb": 2.87, "O": -1.38}, "mean_basin_volumes_Å3": {"Sr": 16.7, "Sm": 15.0, "Nb": 8.9, "O": 14.7}}, "ground_state": {"method": "r²SCAN", "program": "our DFT code", "energy_above_hull_meV_per_atom": 0, "magnetic_order_without_4f_moments": "none"}, "notes_on_the_results": {"notes": ["The remaining notes are on the crystal's structure and ground state.", "Learned potentials relaxed some other structures of this formula and put them higher, and DFT didn't calculate them, so one may still be lower."]}, "run_times": {"this_property": ["Our DFT code, r²SCAN single point with Bader charges (20 atoms, 140 k-points): 13 s on 16 vCPUs (AMD EPYC)."]}}